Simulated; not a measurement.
{"formula": "CoRhGa2", "space_group": "Fm-3m", "property": "Bader charges", "method": {"name": "r²SCAN, with Bader's analysis of the density", "program": "our DFT code", "known_error": "In our tests on over 100 crystals, our DFT code's and VASP's mean charges of an element differed by 0.01 e in the median, and by about 0.3 e at most, in perchlorates, where our DFT code's match a calculation with all the electrons."}, "notes": ["A Bader charge is not an oxidation state: in a salt it's usually smaller, and in an alloy it also counts how the atoms share the space.", "Our own script averages the atoms' charges, and gives any maximum of the density on a bond between two like atoms of a non-metal or metalloid to those atoms.", "Electrons between the atoms, as in an electride, count as an atom's unless the density has a maximum there.", "The remaining notes are on the crystal's structure and ground state.", "r²SCAN puts the magnetic metals Cr, Fe and Co too low in energy beside many of their compounds, so one that has been made can seem unstable, most of all where that element is among its competing phases.", "r²SCAN can give a metal moments that are too large, or that the real one lacks, and can choose the wrong order."], "caution": "The crystal's structure or ground state is in some doubt; see the notes after the results.", "values": {"mean_charges_e": {"Co": -0.07, "Rh": -0.93, "Ga": 0.5}, "mean_basin_volumes_Å3": {"Co": 11.8, "Rh": 16.8, "Ga": 11.3}}, "structure": {"cell": {"a": 5.894}, "sites": [["Co", "4a", 0, 0, 0], ["Rh", "4b", 0.5, 0.5, 0.5], ["Ga", "8c", 0.25, 0.25, 0.25]], "relaxed_in": "r²SCAN", "starting_structure": "a calculated one from the Alexandria database"}, "ground_state": {"method": "r²SCAN", "program": "our DFT code", "energy_above_hull_meV_per_atom": 12, "magnetic_order": "antiferromagnetic"}, "notes_on_the_results": {"notes": ["The remaining notes are on the crystal's structure and ground state.", "Another structure of this formula, one from Alexandria in space group P4/mmm, lies 5 meV per atom below the crystal."]}, "run_times": {"this_property": ["Our DFT code, r²SCAN single point with Bader charges (8 atoms, 864 k-points, spin-polarised): 69 s on 4 vCPUs (AMD EPYC)."]}}